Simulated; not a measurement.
{"property": "adsorption energy", "adsorbate": "Br", "adsorbate_name": "bromine atom", "adsorbate_formula": "Br", "surface": "bare Cu(111)", "series": ["Adsorption of single atoms on bare Cu(111), changing the element", "Adsorption of Br on the close-packed faces of bare metals, changing the metal", "Adsorption of Br on the metals, nitrides and oxides that meet in selective deposition, changing the surface"], "definition": "The energy of the slab with one adsorbate, less those of the relaxed clean slab and the free adsorbate, so that a negative one means binding. It has no zero-point, thermal or spin–orbit term.", "method": "Plane-wave PAW DFT, with a dipole correction and Gaussian smearing of 0.2 eV, extrapolated to none. r²SCAN+rVV10 relaxed the slabs at a cutoff of 570 eV with a shifted 2×2 mesh, and their energies are single points with a shifted 4×4 mesh. rev-vdW-DF2, vdW-DF2 and RPBE each relaxed the lowest structure and its references again, with no search of its own (so a looser form may be lower in it) and with the slab scaled to its own lattice, at 510 eV (570 for vdW-DF2). The free adsorbate is in a box, at Γ with 0.01 eV of smearing. The DFT code's cutoffs are the middle of a smooth edge, and its single points have its search for lower electronic states. The slab's runs have no spin, and that with the adsorbate was tested for a magnetic state.", "slab": "The slab was cut from the bulk crystal, with 4 atomic layers. The lowest 2 are held at the bulk's places. Its cell has 64 Cu, and one adsorbate on one side, which is 1.14 per nm².", "search": "The learned potential PET-MAD with D3 and another learned potential proposed poses from 128 starts and 8 further moves. DFT took a few steps in 5 trials, and went on to relax 2. The search didn't look for reactions with the surface or for sites beneath it, which may lie lower. Starts were put in contact, so a barrier may lie between the gas and a structure here.", "known_errors": "Against 21 measured energies of atoms, CH₃, CO and NO on late transition metals, most at a higher coverage than ours, r²SCAN+rVV10 failed our check. It missed them by 0.55 eV on average (23% of their mean), always binding too strongly, and changes between like cases by 0.14 eV (38%). The other methods' errors in the energies were 20% in rev-vdW-DF2, 8% in vdW-DF2 and 8% in RPBE. For CO and NO alone r²SCAN+rVV10's error was 51%, and it put CO on another site on 4 of 5 metals where it is measured on top. None of those adsorbates had Br. Against the RPA on its own structures, on Cu, Ru, Mo and TiN, r²SCAN+rVV10 bound molecules more strongly by 0.42 eV on average (44%, in 38 cases), and atoms and radicals by 0.45 eV (12%, in 17). rev-vdW-DF2 did so by 21% and 13%. In 70 random cases, two searches that were at least as thorough as this one differed by over 0.05 eV in five (by up to 1.2 eV, or about 50%), and in a sixth only one of them found a minimum with the molecule whole. So a lower structure is missed in a few per cent or more. In 25 cases, 1.3 to 2 times the area moved the energy by 0.02 eV on average (1%), and 0.19 at most. On ten metallic faces two more held layers moved CO's and O's energies by 0.06 eV on average (2%), and by 0.13 at most.", "adsorption_energy_eV": {"r²SCAN+rVV10": -3.32, "rev-vdW-DF2": -3.09, "vdW-DF2": -2.62, "RPBE": -2.6}, "the_same_from_half_of_Br2_eV": {"r²SCAN+rVV10": -2.15, "rev-vdW-DF2": -1.84, "vdW-DF2": -1.57, "RPBE": -1.49}, "in_r²SCAN+rVV10": {"geometry": {"about": "A bond here is a distance within 0.4 Å of the sum of two covalent radii, or 0.3 Å with H.", "binding": "It is bonded to 3 Cu of the surface, in a hollow with no atom of the next layer beneath it.", "bonds_to_the_surface": {"adsorbate Br to surface Cu": {"ang": [2.49, 2.5, 2.5], "bond_index_ICOBI": [0.17, 0.17, 0.17]}}, "height_of_its_lowest_Br_over_the_outermost_Cu_ang": 2.03, "largest_move_in_the_slab_but_for_H_ang": {"Cu": 0.06}, "shortest_distance_to_its_periodic_images_ang": 10.07}, "parts_of_the_energy_eV": {"straining_the_slab": 0.06, "joining_the_two_in_those_shapes": -3.38}, "rVV10's_term_within_the_whole_eV": -0.2, "bader_charges_e": {"net_on_the_adsorbate's_atoms": -0.45, "at_its_closest_bonds_before_and_after": {"surface Cu": [-0.03, 0.11]}}, "work_function_clean_and_covered_eV": [4.93, 4.93], "d_band_centre_of_the_clean_site_from_the_fermi_level_eV": {"Cu": -2.61}, "moments_muB": {"free_adsorbate": 1.0, "clean_slab": 0.0, "slab_with_the_adsorbate": 0.0, "of_which_on_the_adsorbate_by_hirshfeld": 0.0}, "vibrations": {"about": "Harmonic and unscaled. The slab is fixed but for atoms bonded to the adsorbate (unless 6.5 or more times as heavy as their partner), so some modes are partly the slab's. The zero-point change is with all of it fixed. The adsorbed list has only modes with over 12% of their kinetic energy on the adsorbate. Modes against the surface are rough, and those under 100 cm⁻¹ aren't listed.", "rougher_modes_mostly_of_the_slab's_atom_that_also_stretch_the_bond": [{"per_cm": 179, "largest_share_of_one_Br–Cu_bond's_stretching": 0.24, "share_of_kinetic_energy_on_the_adsorbate": 0.02}, {"per_cm": 178, "largest_share_of_one_Br–Cu_bond's_stretching": 0.27, "share_of_kinetic_energy_on_the_adsorbate": 0.02}, {"per_cm": 157, "largest_share_of_one_Br–Cu_bond's_stretching": 0.15, "share_of_kinetic_energy_on_the_adsorbate": 0.01}, {"per_cm": 157, "largest_share_of_one_Br–Cu_bond's_stretching": 0.2, "share_of_kinetic_energy_on_the_adsorbate": 0.01}], "change_of_zero_point_energy_on_adsorption_eV": 0.02}, "other_relaxed_structures": [{"binding": "It is bonded to 3 Cu of the surface, in a hollow with an atom of the next layer beneath it.", "closest_bonds": ["adsorbate Br to surface Cu, 2.50 Å", "adsorbate Br to surface Cu, 2.50 Å"], "energy_from_the_same_zero_eV": -3.31}], "structure": {"about": "In Å, from the slab's nearest atom, with z along the outward normal.", "cell_ang": [[10.07, 0.0, 0.0], [-5.035, 8.721, 0.0], [0.0, 0.0, 23.0]], "adsorbate": ["Br -1.29 -0.75 2.00"], "nearest_atoms_of_the_slab": ["Cu 0.00 0.00 0.00", "Cu -2.60 0.00 0.00", "Cu -1.30 -2.25 0.00", "Cu 1.25 -2.22 -0.06", "Cu -1.30 2.19 -0.06", "Cu -3.84 -2.22 -0.06", "Cu -1.29 0.69 -2.06", "Cu -2.54 -1.48 -2.06", "Cu -0.04 -1.48 -2.06", "Cu 2.49 -0.02 -0.05"]}}, "as_the_other_functionals_relaxed_it": {"rev-vdW-DF2": {"lattice_longer_by_percent": 1.3, "bond_from_its_Br_to_Cu_ang": 2.52}, "vdW-DF2": {"lattice_longer_by_percent": 5.4, "bond_from_its_Br_to_Cu_ang": 2.64}, "RPBE": {"lattice_longer_by_percent": 3.2, "bond_from_its_Br_to_Cu_ang": 2.57}}, "orbital_levels_from_the_vacuum_eV": {"about": "An empty level within 1.2 eV of the vacuum is left out.", "r²SCAN+rVV10": {"free_adsorbate": {"highest_filled": -7.73, "lowest_empty": -6.78}}}, "runs_below": "They are those on the slab with its adsorbate, and any that ran out of memory. The references' had like inputs, and are left out with their warnings. The first steps were stopped after six on purpose, which the DFT code can call a failure.", "run_times": ["relaxations with a learned potential, and not DFT (65 atoms): 4 s on one shared H100.", "search for poses with the learned potential PET-MAD-S 1.6.0 and D3 (65 atoms): 546 s on 16 vCPUs (AMD EPYC).", "r²SCAN+rVV10 first steps from several poses in the DFT code, 2 runs (65 atoms): 92 to 432 s each on 8 vCPUs (AMD EPYC).", "r²SCAN+rVV10 forces at displaced structures, for vibrations, in the DFT code, 2 runs (65 atoms): 903 to 1,380 s each on 8 vCPUs (AMD EPYC).", "r²SCAN+rVV10 single point (65 atoms): 868 s on 16 vCPUs (AMD EPYC).", "r²SCAN+rVV10 single point (65 atoms): 397 s on 8 vCPUs (AMD EPYC).", "rev-vdW-DF2 relaxation (65 atoms): 61 s on 8 vCPUs (AMD EPYC).", "rev-vdW-DF2 single point (65 atoms): 107 s on 8 vCPUs (AMD EPYC).", "vdW-DF2 relaxation (65 atoms): 91 s on 8 vCPUs (AMD EPYC).", "vdW-DF2 single point (65 atoms): 84 s on 16 vCPUs (AMD EPYC).", "RPBE relaxation (65 atoms): 49 s on 8 vCPUs (AMD EPYC).", "RPBE single point (65 atoms): 114 s on 16 vCPUs (Intel Xeon)."]}